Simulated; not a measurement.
{"formula": "Ti3GeO8", "space_group": "C222", "property": "band gap under pressure", "method": {"name": "r²SCAN, from cells of slightly less and more volume with the shape and atoms relaxed, at 0 K", "program": "dft", "known_error": "In our tests of r²SCAN on nine mostly stiff crystals without moments, the gap's dE/d ln V was on average 1.0 eV from the measured one and its dE/dP 7 meV per GPa, though a soft crystal's error per GPa can be many times that."}, "notes": ["The remaining notes are on the crystal's structure and ground state.", "The gap in r²SCAN is typically 20 to 30% too narrow, by our tests."], "caution": "Some of these results are doubtful; see the notes after them.", "structure": {"cell": {"a": 5.296, "b": 9.565, "c": 5.297}, "sites": [["Ti", "2a", 0, 0, 0], ["Ti", "4k", 0.25, 0.25, 0.7498], ["Ge", "2c", 0.5, 0, 0.5], ["O", "4g", 0, 0.2047, 0], ["O", "4h", 0, 0.301, 0.5], ["O", "8l", 0.2472, 0.4593, 0.7456]], "relaxed_in": "r²SCAN", "starting_structure": "a calculated one from the Alexandria database"}, "values": {"gap_slope_with_pressure_meV_per_GPa": 2.1, "gap_slope_with_log_volume_eV": -0.41, "least_direct_gap_slope_with_log_volume_eV": -0.11, "hydrostatic_bulk_modulus_GPa": 196}, "ground_state": {"method": "r²SCAN", "program": "dft", "energy_above_hull_meV_per_atom": 30, "band_gap_eV": 2.78, "magnetic_order": "none"}, "notes_on_the_results": {"notes": ["With 2% less and more volume (steps of 0.02 in ln V), and the shape and atoms relaxed, the pressure changes by +4.05 and −3.79 GPa, which is a bulk modulus of 196 GPa. Each 1% of volume changes a by 0.23%, b by 0.55% and c by 0.23%.", "The r²SCAN gap changes by +7 meV when squeezed and by −10 meV when stretched, so dE/d ln V is −0.41 eV and dE/dP is 2.1 meV per GPa.", "The least direct gap changes by +1 meV when squeezed and by −4 meV when stretched, so its dE/d ln V is −0.11 eV and its dE/dP is 0.6 meV per GPa. The two sides differ, so that slope is rough.", "A slope of under 1 eV in the volume is within the method's error, so even its sign is unsure."]}, "run_times": {"this_property": ["r²SCAN relaxation in a fixed cell, 6 runs (12 atoms, 300 k-points): from 13 s (4 steps) to 20 s (5 steps) on 16 vCPUs (AMD EPYC), summing to 89 s.", "r²SCAN single point with band energies, 3 runs (12 atoms, 72 k-points): from 9 s (bands at 52 k-points) to 15 s (bands at 53 k-points) on 4 vCPUs (AMD EPYC), summing to 39 s.", "Together these used 26 vCPU-minutes."]}}